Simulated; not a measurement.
{"formula": "La5NiSn2", "space_group": "Pbam", "property": "Mössbauer parameters", "of": {"nucleus": "119Sn"}, "method": {"name": "r²SCAN", "program": "dft", "known_error": "In our tests its isomer shifts missed 27 measured ones by 0.12 mm/s on average, and its splittings were typically a quarter off, and too large for tin(II)."}, "notes": ["The parameters are for atoms at rest. Velocities are for the γ ray of 23.87 keV. The splitting has the sign of eQVzz, for the excited level's tabulated quadrupole moment Q of −132 mb (Stone, IAEA, INDC(NDS)-0833, 2021).", "The isomer shift is against CaSnO₃ or SnO₂, from the density at the nucleus by a straight line that is fitted to the measured shifts of 27 sites. How well it ranks similar crystals hasn't been tested.", "Spin–orbit coupling is left out, which can move the gradients at and beside Sn. In our tests it moved some heavy elements' by next to nothing, and Bi's in Bi₂Se₃ by over half.", "Where the asymmetry is near 1, the signs and Vzz's axis say little."], "caution": "The crystal's structure or ground state is in some doubt; see the notes after the results.", "structure": {"cell": {"a": 8.282, "b": 13.009, "c": 4.723}, "sites": [["La", "2a", 0, 0, 0], ["La", "4g", 0.1464, 0.2921, 0], ["La", "4h", 0.1732, 0.5609, 0.5], ["Ni", "2c", 0, 0.5, 0], ["Sn", "4h", 0.0704, 0.8302, 0.5]], "relaxed_in": "r²SCAN", "starting_structure": "a guess, made by putting other elements into another crystal's structure, and relaxing or resizing it with learned potentials"}, "values": {"sites": {"Sn": {"isomer_shift_mm_per_s": 1.87, "quadrupole_splitting_mm_per_s": 0.51, "Vzz_1e21_V_per_m2": -5.39, "asymmetry": 0.94, "Vzz_axis": "along c"}}}, "ground_state": {"method": "r²SCAN", "program": "dft", "energy_above_hull_meV_per_atom": 0, "magnetic_order": "none", "kind_of_order_is_decided_in_this_method": false}, "notes_on_the_results": {"notes": ["By Löwdin's projections, Sn's valence shell holds 1.38 s and 3.21 p electrons, of which the p orbital along the axis of Vzz holds 1.08 electrons, and the two across it 1.07 each on average. These counts move charge from anions to cations, so they compare only between sites with like neighbours, and to about 0.03 electron. In our tests an imbalance of under 0.2 electron followed the gradient poorly. In a few test crystals an s electron was worth about +3.6 mm/s of shift, and a p electron −0.4.", "The remaining notes are on the crystal's structure and ground state.", "The magnetic order is undecided, since the lowest states are too close to rank with confidence."]}, "run_times": {"this_property": ["r²SCAN single point with electric field gradients, 2 runs (16 atoms): 22 s (180 k-points) and 38 s (384 k-points) on 16 vCPUs (AMD EPYC).", "r²SCAN single point (16 atoms, 180 k-points): 33 s on 16 vCPUs (AMD EPYC).", "Together these used 25 vCPU-minutes."]}}